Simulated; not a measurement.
{"formula": "C6H9ClN2", "space_group": "P-1", "property": "spin–orbit splittings at the band edges", "method": {"name": "r²SCAN with spin–orbit coupling", "program": "dft", "known_error": "In our tests on 11 semiconductors with no atom heavier than tellurium, r²SCAN's split-off energies were typically 5% under the measured ones (in Carrier and Wei, arXiv:cond-mat/0403409), while its gaps are usually too narrow, and its spin splittings have had only one test against measurement (Sakano et al., arXiv:1205.3005)."}, "notes": ["The bands, and so the gap, were made self-consistent with spin–orbit coupling, with no atom moved.", "The crystal has an inversion, which with time reversal keeps every level twofold, so no band's spins are split.", "Coordinates of k are in the reciprocal axes of the conventional cell.", "The remaining notes are on the crystal's structure and ground state.", "In a crystal of molecules, the gap in r²SCAN+rVV10 was typically 35 to 45% narrower than by G₀W₀ in our tests."], "values": {"r²SCAN_gap_without_the_coupling_eV": 3.94, "r²SCAN_gap_with_the_coupling_eV": 3.94, "valence_top_at": "zone-boundary point k = (0, 0.5, 0)", "conduction_bottom_at": "zone-boundary point k = (0.5, 0, 0.5)", "valence_spin_splitting_meV": 0, "valence_spin_splitting_coefficient_α_eV_Å": 0, "conduction_spin_splitting_meV": 0, "conduction_spin_splitting_coefficient_α_eV_Å": 0}, "structure": {"cell": {"a": 6.38, "b": 7.262, "c": 7.541, "alpha": 86.95, "beta": 76.76, "gamma": 82.26}, "sites": [["C", "2i", 0.055, 0.2189, 0.4233], ["C", "2i", 0.1659, 0.3757, 0.3279], ["C", "2i", 0.1426, 0.7742, 0.0449], ["C", "2i", 0.3755, 0.4188, 0.3226], ["C", "2i", 0.3973, 0.5764, 0.2108], ["C", "2i", 0.4192, 0.315, 0.8452], ["H", "2i", 0.1272, 0.1656, 0.5364], ["H", "2i", 0.019, 0.8718, 0.1291], ["H", "2i", 0.076, 0.7227, 0.9388], ["H", "2i", 0.0713, 0.1035, 0.3318], ["H", "2i", 0.1177, 0.7367, 0.525], ["H", "2i", 0.2727, 0.3884, 0.8108], ["H", "2i", 0.2824, 0.8445, 0.9829], ["H", "2i", 0.3875, 0.2747, 0.9891], ["H", "2i", 0.4953, 0.3464, 0.3905], ["N", "2i", 0.0652, 0.4987, 0.2268], ["N", "2i", 0.2079, 0.6182, 0.1559], ["Cl", "2i", 0.4726, 0.0941, 0.7246]], "relaxed_in": "r²SCAN+rVV10", "starting_structure": "a measured one from the Crystallography Open Database"}, "ground_state": {"method": "r²SCAN+rVV10", "program": "dft", "energy_above_hull_meV_per_atom": 248, "magnetic_order": "none"}, "notes_on_the_results": {"notes": ["Without the coupling, neither edge is a threefold level that lies clear of the other bands, so no split-off energy is given.", "The remaining notes are on the crystal's structure and ground state.", "Its volume ends 9% smaller than in the measured structure from which it began. The calculation leaves out thermal and zero-point expansion.", "Another structure of this formula, a measured one (COD 7101075) in space group P2_12_12_1, made of separate Cl and C₆H₉N₂ groups, lies 115 meV per atom below the crystal."]}, "run_times": {"this_property": ["r²SCAN single point, 2 runs (36 atoms): 5 s (36 k-points) and 12 s (120 k-points) on 16 vCPUs (AMD EPYC).", "r²SCAN single point with band energies, 2 runs (36 atoms, 36 k-points): 10 s (bands at 53 k-points) and 12 s (bands at 132 k-points) on 16 vCPUs (AMD EPYC).", "r²SCAN+SOC single point with band energies (36 atoms, 36 k-points, with a search for the band edges over many further k-points): 16 s on 16 vCPUs (AMD EPYC).", "Together these used 15 vCPU-minutes."]}}